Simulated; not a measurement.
{"formula": "CdSO4·H2O", "space_group": "P2_1/c", "property": "point defect", "of": {"defect": "O vacancy", "site": ["O", "4e", 0.2771, 0.098, 0.235]}, "method": {"name": "DD-RSH-CAM supercell at one k-point, with the atoms held where r²SCAN left them after a search in PBEsol, and corrected for its size", "program": "VASP 6.6.1, with our DFT code for the band gap and the permittivities, and pydefect 0.10.1 for the correction", "known_error": "Seven anion vacancies' levels were 0.2 eV from measured ones on average."}, "notes": ["Charges from +2 to 0 were calculated, in a supercell of 108 atoms whose images lie 10.6 Å apart. There, at one mean-value k-point, away from Γ, VASP relaxed ten defect structures with PBEsol, and then, with r²SCAN, the best at each charge that the defect held. A relaxation stops, often at its first step in the second functional, once it is predicted to gain under 4 meV more in the first or 8 meV in the second, and that gain is counted. One that runs out of steps may have up to 50 meV left. The size correction (after Kumagai and Oba) uses a static permittivity of 6.5 to 7.8 by axis. Of three sites it is on the one that is lowest at a charge of +2, by 0.14 and 0.66 eV in PBEsol. Its other charges were started only there, and on another site its levels may differ. Of the five sites that O has, only three were calculated.", "Only the nearest neighbours are listed, so longer bonds may be left out.", "In our tests on nine oxides of Zn, Cd or main-group metals, DD-RSH-CAM's gap was always wider than the measured one, by 0.7 eV on average. So this gap may be too wide, and levels may lie nearer one edge or both than is given.", "The remaining notes are on the crystal's structure and ground state.", "The gap in r²SCAN is typically 20 to 30% too narrow, by our tests."], "caution": "Some of these results are doubtful; see the notes after them.", "values": {"host_band_gap_eV": 8.32, "stable_charges": [2, 0], "further_charges_may_be_stable": true, "transition_levels": [{"charges": "+2/0", "above_valence_band_eV": 4.36, "below_conduction_band_eV": 3.96}]}, "structure": {"cell": {"a": 7.646, "b": 7.438, "c": 8.168, "beta": 122.5}, "sites": [["Cd", "4e", 0.2162, 0.2389, 0.4547], ["H", "4e", 0.2071, 0.5199, 0.6908], ["H", "4e", 0.4267, 0.0696, 0.3003], ["S", "4e", 0.2562, 0.6185, 0.2425], ["O", "4e", 0.1135, 0.7356, 0.6148], ["O", "4e", 0.1328, -0.0001, 0.7885], ["O", "4e", 0.2771, 0.098, 0.235], ["O", "4e", 0.3302, 0.5142, 0.1349], ["O", "4e", 0.4351, 0.6979, 0.4161]], "relaxed_in": "r²SCAN", "starting_structure": "a calculated one from the Materials Project"}, "ground_state": {"method": "r²SCAN", "program": "our DFT code", "energy_above_hull_meV_per_atom": 0, "magnetic_order": "none"}, "notes_on_the_results": {"notes": ["VASP then ran DD-RSH-CAM on three of the defect's structures and on the perfect cell, with the atoms held. Those are the states that were stable in r²SCAN or might become so, and the hybrid hasn't tested any other charge. The valence-band top is the perfect cell's highest level, moved by r²SCAN's step from its k-point to the true top, and the gap of 8.3 eV is DD-RSH-CAM's by our DFT code. DD-RSH-CAM's share of exact exchange falls from 100% at short range to 37% at long range, which is the inverse of the crystal's electronic permittivity, and is half way between at 0.3 Å.", "As the Fermi level rises through the gap, the defect's charge goes from +2 to 0. (+2/0) lies 4.36 eV above the valence-band top and 3.96 eV below the conduction-band bottom. It takes more than one electron at once (negative U), and there the charge +1 lies 1.82 eV higher. No negative state was found to be stable in the gap.", "Counting from the valence-band top, the study from r²SCAN's energies, in HSE06's gap of 5.6 eV, has (+2/0) at 2.48 eV. That puts (+2/0) 3.14 eV below HSE06's conduction-band bottom.", "At a charge of +2, one H atom nearby moves 2.0 Å away from the site, and then has 1 O at 1.01 Å, while one other H atom moves 1.5 Å away from the site. At a charge of 0, its 2 nearest H (at first 0.99 Å away) move about 0.6 Å inwards.", "At a charge of +2, DD-RSH-CAM leaves a force of 1.7 eV/Å, net of any in the perfect cell, on an atom, so that state might gain up to some tenths of an eV by relaxing.", "No run was made at a negative charge, since the search stops where PBEsol shows no level of the defect's own for more electrons, so such a state isn't ruled out."]}, "run_times": {"this_property": ["Our DFT code, r²SCAN DFPT permittivity and Born charges with their ground state (36 atoms, 3×3×3 k-mesh, further k-points of its own for the field's response): 23 s on 16 vCPUs (AMD EPYC).", "Our DFT code, RPA@r²SCAN dielectric matrix at one q-point with its ground state (36 atoms, 2 k-points, 1,634 empty bands, 150 eV screening cutoff): 29 s on 16 vCPUs (AMD EPYC).", "Our DFT code, DD-RSH-CAM single point (36 atoms, 20 k-points): 2.3 min on 16 vCPUs (Intel Xeon).", "Our DFT code, r²SCAN single point (36 atoms, 3×3×3 k-mesh): 8 s on 4 vCPUs (AMD EPYC).", "Our DFT code, HSE06 single point (36 atoms, 20 k-points): 95 s on 16 vCPUs (AMD EPYC).", "Our DFT code, r²SCAN single point with band energies (36 atoms, 48 k-points, bands at 4 k-points): 8 s on 16 vCPUs (AMD EPYC).", "Our DFT code, r²SCAN DFPT Γ-point phonons, permittivity and Born charges with their ground state (36 atoms, 3×3×3 k-mesh, further k-points of its own for the field's response): 82 s on 16 vCPUs (AMD EPYC).", "pydefect, finite-size charge corrections, 15 runs: 2 to 7 s each on 4 vCPUs, summing to 46 s.", "Its runs, timed or not, include those on the perfect crystal, and the semilocal search for the defect's structures."]}}